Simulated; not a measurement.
{"formula": "LaNiF5", "space_group": "C2/c", "property": "magnetic ground state among collinear orders", "method": {"name": "r²SCAN+U (U = 2.4 eV on Ni)", "program": "dft", "known_error": "On oxides and halides with a U in our tests, it told rightly whether a magnet has a net moment or is an antiferromagnet in 158 of 184, missed measured ordered moments by 0.3 μB on average, and gave an order to 10 of 11 that really have none. Its competing phases and elements may have used any of our builds. Put on one zero, their energies agreed within 0.13 meV per atom in nine of ten, but about one magnetic run in fifty ended in another state."}, "notes": ["The moments are spins alone, and a site's is that within a sphere whose radius is about 0.4 of its atom's shortest bond.", "In our tests on five chlorides and bromides, the gap in r²SCAN with a U was up to 1.5 eV too narrow. We have tested no fluoride, whose gap may be several eV too narrow."], "caution": "Some of these results are doubtful; see the notes after them.", "values": {"magnetic_order": "antiferromagnetic", "kind_of_order_is_decided_in_this_method": true, "net_moment_μB_per_formula_unit": 0.0, "site_moments_μB": {"Ni": [1.74, -1.74]}, "list_of_orders": [{"order": "the ground state's order (spins opposed in all of the Ni–Ni pairs at 3.97 Å, half at 5.73 Å and none at 6.68 Å)", "energy_meV_per_magnetic_atom": -11.5}, {"order": "spins opposed in all of the Ni–Ni pairs at 3.97 Å, half at 5.73 Å and all at 6.68 Å", "energy_meV_per_magnetic_atom": -11.4}, {"order": "spins opposed in half of the Ni–Ni pairs at 3.97 Å, half at 5.73 Å and all at 6.68 Å", "energy_meV_per_magnetic_atom": -5.9}, {"order": "spins opposed in half of the Ni–Ni pairs at 3.97 Å, 3/4 at 5.73 Å and none at 6.68 Å", "energy_meV_per_magnetic_atom": -5.8}, {"order": "parallel spins", "energy_meV_per_magnetic_atom": 0}]}, "structure": {"cell": {"a": 9.32, "b": 6.682, "c": 7.938, "beta": 115.23}, "sites": [["La", "4e", 0, 0.442, 0.25], ["Ni", "4a", 0, 0, 0], ["F", "4e", 0, 0.0798, 0.25], ["F", "8f", 0.0108, 0.3007, 0.9694], ["F", "8f", 0.2315, 0.022, 0.6181]], "relaxed_in": "r²SCAN+U (U = 2.4 eV on Ni)", "starting_structure": "a calculated one from the Alexandria database"}, "ground_state": {"method": "r²SCAN+U", "program": "dft", "energy_above_hull_meV_per_atom": 108}, "notes_on_the_results": {"notes": ["By their coarse meshes of k-points, the list's energies can be several meV off.", "Spins are opposed in all of the Ni–Ni pairs at 3.97 Å and in half at 5.73 Å. The spins form alternating (001) layers, 3.6 Å apart. The pairs that F bridges at over 140° are Ni–F–Ni at 3.97 Å (150°), all opposed.", "This is the lowest state found from ten collinear starts. The list's distances and energies, per Ni, are from rougher runs with fewer k-points, on the structure relaxed from parallel spins. With the full k-points, and relaxed only where that promised a gain, this state lies 11.5 meV per Ni below parallel spins. Relaxing this order promised next to no gain, so its structure is the one to which the parallel start relaxed. The list leaves out further states, from −5.8 up."]}}